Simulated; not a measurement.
{"formula": "Mg3Co2Si", "space_group": "Fd-3m", "property": "electric field gradients and quadrupole couplings", "method": {"name": "r²SCAN", "program": "dft", "known_error": "In our tests on 74 crystals, none a known magnet or with a U, 83 quadrupole couplings lay typically 10% from the measured ones, but small ones can be far off, and in four salts with nearly degenerate d orbitals Fe's Mössbauer splittings were mostly 1.6 to 3 times too large."}, "notes": ["The gradients are for atoms at rest. Vzz is the tensor's principal value of largest size. A coupling is the size of eQVzz/h, for the isotope's tabulated quadrupole moment Q (Stone, IAEA, INDC(NDS)-0833, 2021).", "The gradients are those of the magnetic state, whose order, uneven filling of the orbitals or slight distortion can give a site a gradient or an asymmetry that the structure's symmetry forbids. Where it makes a site's atoms differ, the largest is given. An NQR line leaves out the hyperfine field of that order, which would split it.", "The remaining notes are on the crystal's structure and ground state.", "r²SCAN puts the magnetic metals Cr, Fe and Co too low in energy beside many of their compounds, so one that has been made can seem unstable, most of all where that element is among its competing phases.", "r²SCAN can give a metal moments that are too large, or that the real one lacks, and can choose the wrong order."], "caution": "Some of these results are doubtful; see the notes after them.", "structure": {"origin_choice": 2, "cell": {"a": 11.257}, "sites": [["Mg", "48f", 0.4277, 0.125, 0.125], ["Co", "32e", 0.2034, 0.2034, 0.2034], ["Si", "16c", 0, 0, 0]], "relaxed_in": "r²SCAN", "starting_structure": "a guess, made by putting other elements into another crystal's structure, and relaxing or resizing it with learned potentials"}, "values": {"sites": {"Mg": {"Vzz_1e21_V_per_m2": -1.54, "asymmetry": 0.56, "isotope": "25Mg", "quadrupole_coupling_size_MHz": 7.42, "highest_NQR_line_MHz": 2.11}, "Co": {"Vzz_1e21_V_per_m2": 0.73, "asymmetry": 0.0, "Vzz_axis": "along ⟨111⟩", "isotope": "59Co", "quadrupole_coupling_size_MHz": 7.46, "highest_NQR_line_MHz": 1.6}, "Si": {"Vzz_1e21_V_per_m2": -3.06, "asymmetry": 0.0}}}, "ground_state": {"method": "r²SCAN", "program": "dft", "energy_above_hull_meV_per_atom": 11, "magnetic_order": "antiferromagnetic"}, "notes_on_the_results": {"notes": ["Among the atoms of Co, Vzz lies along 4 different directions.", "By Löwdin's projections, Co's d orbitals hold 8.07 electrons, and dxy + dx²−y² − (dxz + dyz)/2 − dz² is +0.11, with z along the axis of Vzz. These counts move charge from anions to cations, so they compare only between sites with like neighbours, and to about 0.03 electron. A positive imbalance makes Vzz more positive, but uneven p orbitals, which aren't counted, often outweigh it.", "At Mg and Si, a coarser mesh of k-points may change the gradient by up to a quarter, or by 0.04 × 10²¹ V/m² where it is small."]}, "run_times": {"this_property": ["r²SCAN single point with electric field gradients, 2 runs (24 atoms, spin-polarised): 46 s (7×7×7 k-mesh) and 47 s (8×8×8 k-mesh) on 16 vCPUs (AMD EPYC).", "r²SCAN single point (24 atoms, 7×7×7 k-mesh, spin-polarised): 37 s on 16 vCPUs (AMD EPYC).", "Together these used 35 vCPU-minutes."]}}